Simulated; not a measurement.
{"formula": "LiPbP3O9", "space_group": "P-1", "property": "vacancy", "of": {"defect": "O vacancy", "site": ["O", "2i", 0.4332, 0.4334, 0.8417], "charge": 0}, "method": {"name": "r²SCAN supercell, relaxed in a fixed cell", "program": "dft", "known_error": "In 25 pure metals the vacancy's energy was 0.3 eV from the measured one on average and up to 1.1 eV off, and O's in twelve oxides 0.8 eV and up to 1.9; no alloy or metallic compound was checked, and of magnetic compounds only two oxides, whose O vacancies were 0.3 and 0.9 eV too high."}, "notes": ["It is in a supercell of 112 atoms that repeats every 11.6 Å.", "In the compound the chemical potential of O is at most its element's, and wherever it is lower, the vacancy costs less by as much.", "Only the neutral defect was calculated, though in a crystal with a gap a charged one may cost less.", "An element's sites are numbered in the order in which the structure lists them.", "The values leave out spin–orbit coupling.", "The remaining notes are on the crystal's structure and ground state.", "The gap in r²SCAN is typically 20 to 30% too narrow, by our tests.", "With spin–orbit coupling a gap in r²SCAN is usually too narrow, so it needn't be nearer the real one than the gap without."], "structure": {"cell": {"a": 6.793, "b": 7.267, "c": 7.432, "alpha": 83.64, "beta": 79.53, "gamma": 82.07}, "sites": [["Li", "2i", 0.04, 0.1739, 0.1724], ["Pb", "2i", 0.4754, 0.7699, 0.8476], ["P", "2i", 0.0857, 0.6132, 0.2163], ["P", "2i", 0.2664, 0.842, 0.4395], ["P", "2i", 0.3489, 0.2808, 0.7719], ["O", "2i", 0.1262, 0.7464, 0.0491], ["O", "2i", 0.1415, 0.4098, 0.2027], ["O", "2i", 0.1494, 0.3517, 0.6924], ["O", "2i", 0.18, 0.6675, 0.3829], ["O", "2i", 0.2047, 0.8498, 0.6417], ["O", "2i", 0.233, 0.0095, 0.3103], ["O", "2i", 0.3243, 0.1138, 0.908], ["O", "2i", 0.4332, 0.4334, 0.8417], ["O", "2i", 0.4922, 0.2255, 0.5839]], "relaxed_in": "r²SCAN", "starting_structure": "a measured one from the Crystallography Open Database"}, "values": {"formation_energy_with_its_atom_put_in_its_element_eV": 4.08, "the_same_with_no_atom_moved_eV": 4.56, "element_as": "O₂ molecules", "change_of_net_moment_muB": 0.0}, "ground_state": {"method": "r²SCAN", "program": "dft", "energy_above_hull_meV_per_atom": 1, "magnetic_order": "none"}, "notes_on_the_results": {"notes": ["Of the sites that DFT relaxed, the cheapest is O8.", "Relaxing moves the nearest atom, P, by 0.25 Å inwards.", "The crystal's gap in r²SCAN is 5.24 eV, and the vacancy leaves 2.0 electrons in it, about 0.7 eV above the valence band.", "A learned potential (PET-OMat) gave DFT its first guesses, and found no other low minimum by pushing the atoms around this vacancy. Also relaxed: O6, 0.03 eV higher (its largest move is Li's 0.21 Å and its highest filled level lies about 0.7 eV above the valence band); O7, 0.04 eV higher (its largest move is O's 0.22 Å and its highest filled level lies about 0.7 eV above the valence band); O2, 0.08 eV higher (its largest move is Li's 0.83 Å, its shortest new contact is Li–O at 2.29 Å and its highest filled level lies about 0.8 eV above the valence band); O5, 0.17 eV higher; O1, 0.17 eV higher; O4, 0.27 eV higher; O3, 0.37 eV higher; O9, 0.42 eV higher."]}, "run_times": {"this_property": ["The learned potential PET-OMat, relaxations of a supercell with a vacancy (111 atoms, 9 defect positions): 6.3 min on 16 vCPUs (AMD EPYC).", "r²SCAN relaxation in a fixed cell, 15 runs (8 k-points): from 48 s (112 atoms, 8 steps) to 81 s (111 atoms, 11 steps) on 16 vCPUs (AMD EPYC), summing to 16 min.", "r²SCAN single point, 43 runs: from 7 s (28 atoms, 32 k-points) to 76 s (111 atoms, 8 k-points, spin-polarised) on 16 vCPUs, summing to 30 min.", "Together these used 14 vCPU-hours.", "Its runs, timed or not, include those on the perfect crystal, but not any shared ones behind its element's energy."]}}